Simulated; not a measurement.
{"formula": "Ca3UO6", "space_group": "P2_1/c", "property": "orbital make-up of the electronic states", "method": {"name": "r²SCAN, with Löwdin's projections of the states", "program": "our DFT code", "known_error": "In our tests on 61 crystals, our DFT code and VASP agreed within 0.05 eV on a centre and 1 point on a share nine times in ten, but another choice of orbitals often changes a share by 10 to 60% of itself, and typically moves a centre by 0.1 eV, or by 0.3 for an early metal's d and 0.7 for a metal's p."}, "notes": ["Our DFT code projects the states on free atoms' orbitals, made orthogonal by Löwdin's method, and our own script averages over energy, so counts and shares are approximate.", "A shell's centre is the mean energy of the middle 80% of its filled states, over all its element's atoms, and its marks are the means around their 10% and 90% points. Its count includes its share of the bonds, so a formally empty shell has one too.", "What a shell has below the lowest energy that is counted, as in the 2s bands of N, O and F, is left out, so its count can be short.", "Energies are from the valence-band top, and states are counted down to −12 eV. A shell may have gaps between its marks, so its centre is a mean and needn't be a level. Weight in a distant band can pull a mark far out, and the centre too.", "In reality the 5f states of U are much changed by spin–orbit coupling and by correlation, which are left out, so their figures are only a rough guide.", "The shares of the highest filled and the lowest empty state are means over any states that are degenerate with them. Those within 0.3 eV can differ, since a flatter band nearby can outweigh that state.", "The rest of the states lies in shells that aren't named, such as most elements' outer s, or in no orbital, as between the atoms. Most metals' empty p shells aren't projected on, so their neighbours' counts and shares take in part of that weight.", "The empty d shell of Ca is projected on for the shares, and not for the counts.", "The d shells of Ca and U are wide enough to take in part of the neighbours' states, so their weight in the filled states can be too high.", "The remaining notes are on the crystal's structure and ground state.", "A real form can lie above another if it is made at high pressure or temperature. DFT can also misrank two forms, as r²SCAN puts rutile above anatase, and hcp Co above bcc.", "Where empty 5f levels set the gap, that in r²SCAN can be far narrower than a hybrid functional's, and we haven't tested it against measurement.", "With spin–orbit coupling a gap in r²SCAN is usually too narrow, so it needn't be nearer the real one than the gap without."], "caution": "The crystal's structure or ground state is in some doubt; see the notes after the results.", "structure": {"cell": {"a": 5.713, "b": 5.954, "c": 10.013, "beta": 123.97}, "sites": [["Ca", "2a", 0, 0, 0], ["Ca", "4e", 0.224, 0.0541, 0.7409], ["U", "2d", 0.5, 0, 0.5], ["O", "4e", 0.1482, 0.1786, 0.4444], ["O", "4e", 0.2398, 0.7145, 0.4172], ["O", "4e", 0.3979, 0.0705, 0.2677]], "relaxed_in": "r²SCAN", "starting_structure": "a calculated one from the Materials Project"}, "values": {"filled_shells": {"U 6d": {"electrons_per_atom": 1.8, "centre_eV": -3.01, "lower_mark_eV": -3.5, "upper_mark_eV": -2.2}, "U 5f": {"electrons_per_atom": 2.5, "centre_eV": -1.66, "lower_mark_eV": -2.5, "upper_mark_eV": -0.5}, "O 2p": {"electrons_per_atom": 4.9, "centre_eV": -1.75, "lower_mark_eV": -3.2, "upper_mark_eV": -0.4}}, "shares_within_0.3_eV_of_the_valence_band_top_percent": {"O 2p": 82, "U 5f": 7, "Ca 3d": 3, "the rest": 8}, "shares_within_0.3_eV_of_the_conduction_band_bottom_percent": {"U 5f": 99, "Ca 3d": 1}, "shares_of_the_highest_filled_state_percent": {"O 2p": 83, "U 5f": 9, "the rest": 8}, "shares_of_the_lowest_empty_state_percent": {"U 5f": 98, "Ca 3d": 1}}, "ground_state": {"method": "r²SCAN", "program": "our DFT code", "energy_above_hull_meV_per_atom": 25, "magnetic_order": "none"}, "notes_on_the_results": {"notes": ["The remaining notes are on the crystal's structure and ground state.", "The crystal lies 25 meV per atom above another structure of this formula, one from the Materials Project in space group R-3."]}, "run_times": {"this_property": ["Our DFT code, r²SCAN single point with density of states, 2 runs (20 atoms, 75 k-points, 700-point k-mesh for the density of states): 47 to 48 s each on 16 vCPUs (AMD EPYC).", "Of these, the runs added for the analysis of the shells (methods run: r²SCAN) used 13 vCPU-minutes.", "Of these, the runs added for the analysis of the band edges (methods run: r²SCAN) used 13 vCPU-minutes.", "A calculation may also rest on runs that weren't added for it."]}}